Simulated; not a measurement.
{"formula": "VFe5Al2", "space_group": "I4/mmm", "property": "orbital make-up of the electronic states", "method": {"name": "r²SCAN, with Löwdin's projections of the states", "program": "our DFT code", "known_error": "In our tests on 61 crystals, our DFT code and VASP agreed within 0.05 eV on a centre and 1 point on a share nine times in ten, but another choice of orbitals often changes a share by 10 to 60% of itself, and typically moves a centre by 0.1 eV, or by 0.3 for an early metal's d and 0.7 for a metal's p."}, "notes": ["Our DFT code projects the states on free atoms' orbitals, made orthogonal by Löwdin's method, and our own script averages over energy, so counts and shares are approximate.", "A shell's centre is the mean energy of the middle 80% of its filled states, over all its element's atoms, and its marks are the means around their 10% and 90% points. Its count includes its share of the bonds, so a formally empty shell has one too.", "Energies are from the Fermi level, and states are counted down to −12 eV, or −17 for V 3d and Al 3p. A shell may have gaps between its marks, so its centre is a mean and needn't be a level. Weight in a distant band can pull a mark far out, and the centre too.", "Densities of states are of both spins, and are converged to about 5%, except beside narrow peaks and in dips. Those at the Fermi level are averaged over about 0.1 eV, so beside a steep edge they take in its tail.", "The rest of the states lies in shells that aren't named, such as most elements' outer s, or in no orbital, as between the atoms. Most metals' empty p shells aren't projected on, so their neighbours' counts and shares take in part of that weight.", "The remaining notes are on the crystal's structure and ground state.", "r²SCAN puts the magnetic metals Cr, Fe and Co too low in energy beside many of their compounds, so one that has been made can seem unstable, most of all where that element is among its competing phases.", "r²SCAN can give a metal moments that are too large, or that the real one lacks, and can choose the wrong order."], "values": {"filled_shells": {"V 3d": {"electrons_per_atom": 3.9, "centre_eV": -2.45, "lower_mark_eV": -4.3, "upper_mark_eV": -0.6}, "Fe 3d": {"electrons_per_atom": 6.8, "centre_eV": -2.78, "lower_mark_eV": -4.6, "upper_mark_eV": -0.9}, "Al 3p": {"electrons_per_atom": 2.6, "centre_eV": -3.87, "lower_mark_eV": -7.4, "upper_mark_eV": -1.0}}, "states_at_the_fermi_level_per_eV_per_atom": 0.6, "mean_states_per_eV_per_atom_in_ranges_from_the_fermi_level": {"−1.5 to 0 eV": 0.75, "−0.3 to 0 eV": 0.58, "0 to 0.3 eV": 0.66, "0 to 1.5 eV": 0.77}, "shares_at_the_fermi_level_percent": {"Fe 3d": 62, "V 3d": 17, "Al 3p": 8, "the rest": 13}, "states_at_the_fermi_level_per_eV_per_atom_of_its_element": {"V 3d": 0.84, "Fe 3d": 0.6, "Al 3p": 0.2}}, "structure": {"cell": {"a": 4.275, "c": 10.939}, "sites": [["V", "2a", 0, 0, 0], ["Fe", "2b", 0, 0, 0.5], ["Fe", "8g", 0, 0.5, 0.121], ["Al", "4e", 0, 0, 0.2537]], "relaxed_in": "r²SCAN", "starting_structure": "a calculated one from the Alexandria database"}, "ground_state": {"method": "r²SCAN", "program": "our DFT code", "energy_above_hull_meV_per_atom": 92, "magnetic_order": "ferrimagnetic"}, "notes_on_the_results": {"notes": ["Within 1.5 eV of the Fermi level the density of states, per eV and atom and averaged over about 0.1 eV, is highest (1.21) at the upper end of that range. Within 1.5 eV of the Fermi level it is lowest (0.55) at +0.95 eV."]}, "run_times": {"this_property": ["Our DFT code, r²SCAN single point with density of states (8 atoms, 9×9×9 k-mesh, 17×17×17 k-mesh for the density of states, spin-polarised): 39 s on 16 vCPUs (Intel Xeon)."]}}